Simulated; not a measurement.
{"formula": "RbTlCr2O8", "space_group": "P-3", "property": "refractive index and optical absorption", "method": {"name": "r²SCAN by independent particles, moved to HSE06's gap, without excitons, local fields, phonons or spin–orbit coupling", "program": "dft", "known_error": "In our tests on 54 crystals with direct gaps over 1.2 eV, it missed the refractive index measured below the gap by 3% on average, while Abbe numbers were about a quarter too high, and absorption near the edge was often only half the measured."}, "notes": ["If p, d or f levels of Tl form a band edge, spin–orbit coupling mixes them, which can brighten a weak or forbidden transition, though not one that parity forbids.", "The chromate ion also absorbs light below this gap, by an excitation within the ion, so the gap is no edge of absorption. The onsets and the Abbe number are then too high, and the index too low.", "The onsets share the error of HSE06's gap. We have no test on chromates, and in our tests on 35 oxides of other early transition metals with wide gaps, HSE06 lay 1.0 eV above the measured edge of absorption on average.", "Coordinates of k are in the reciprocal axes of the conventional cell.", "The remaining notes are on the crystal's structure and ground state.", "The gap in r²SCAN is typically 20 to 30% too narrow, by our tests."], "structure": {"cell": {"a": 5.302, "c": 8.104}, "sites": [["Rb", "1a", 0, 0, 0], ["Tl", "1b", 0, 0, 0.5], ["Cr", "2d", "1/3", "2/3", 0.2651], ["O", "2d", "1/3", "2/3", 0.0679], ["O", "6g", 0.0581, 0.3524, 0.3291]], "relaxed_in": "r²SCAN", "starting_structure": "a calculated one from the Alexandria database"}, "values": {"refractive_index_at_long_wavelengths": 2.03, "electronic_permittivity": 4.14, "refractive_index_at_589_nm": 2.13, "refractive_index_at_589_nm_by_polarisation": {"across c": 2.11, "along c": 2.16}, "birefringence_at_long_wavelengths": 0.04, "birefringence_at_589_nm": 0.042, "abbe_number": 14, "onset_of_direct_absorption_at_1_per_μm_eV": 3.59, "onset_above_band_gap_eV": 0.13, "onset_of_direct_absorption_at_10_per_μm_eV": 3.72, "direct_absorption_at_589_nm_per_μm": 0, "efficiency_of_an_ideal_solar_cell_0.5_μm_thick_by_direct_absorption_percent": 0.9}, "ground_state": {"method": "r²SCAN", "program": "dft", "energy_above_hull_meV_per_atom": 1, "magnetic_order": "none"}, "notes_on_the_results": {"notes": ["Every transition is moved up by 0.99 eV, which makes the least direct gap 3.59 eV, as in HSE06. The band gap in HSE06 is 3.46 eV, and without phonons nothing is absorbed between the two.", "The transition across r²SCAN's least direct gap, at a point near k = (0.64, −0.28, 0.33), is weak: its Kane energy 2|p|²/m is 0.05 eV, as a mean over polarisations (0.08 across c and 0.00 along c). That is summed over the 2 transitions within about 0.03 eV of the lowest. No transition at that point up to 3.0 eV higher has a mean Kane energy of 1 eV.", "The polarisations' onsets lie close together: their spread, from where one reaches 1 per μm to where all do, is 0.02 eV.", "Up to 11 eV, the mean ε₂, smoothed by 0.1 eV, has 6 peaks, of which the lowest in energy and the most prominent are 6.0 at 4.5 eV, 4.4 at 5.6 eV, 4.9 at 6.5 eV and 7.3 at 7.6 eV."]}, "run_times": {"this_property": ["HSE06 single point with band energies (12 atoms, 48 k-points, bands at 4 k-points): 13 s on 16 vCPUs (Intel Xeon).", "r²SCAN single point with independent-particle optics (12 atoms, 81 k-points, 100 bands, k·p interpolation between the k-points): 21 s on 4 vCPUs (AMD EPYC).", "r²SCAN single point with independent-particle optics (12 atoms, 81 k-points, 1 k-point for the optics, 31 empty bands): 9 s on 4 vCPUs (AMD EPYC).", "Together these used 5.5 vCPU-minutes."]}}